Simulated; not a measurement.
{"formula": "Eu2TmTaO6", "space_group": "C2/m", "property": "relaxed structure and formation energy", "method": {"name": "r²SCAN", "program": "our DFT code", "known_error": "On compounds of trivalent lanthanides with 4f in the core in our tests, it missed measured volumes by 1.5% and five formation enthalpies by 0.1 eV per atom on average. Its competing phases and elements may have used any of our builds. Put on one zero, their energies agreed within 0.13 meV per atom in nine of ten, but about one magnetic run in fifty ended in another state."}, "notes": ["A learned potential took the relaxation's first steps, and DFT finished it. No distortion of lower symmetry was looked for, except any that an order of spins or orbitals brings, so the crystal may be unstable against one.", "The hull is built from a list of measured and predicted phases of these elements, in the same method. Most of those were relaxed by a learned potential and then loosely by DFT, which in a few left the potential's cell as it was.", "A label such as O1 counts that element's sites, in the structure's order.", "Tm is calculated as trivalent, with its 4f electrons held in the core, so their moment and levels are left out. Its PAW file is pslibrary's, regenerated with an added f projector that was set by agreement with VASP.", "The formation energy isn't corrected for spin–orbit coupling.", "r²SCAN can choose the wrong magnetic order, or give one to a crystal that really has none."], "caution": "Some of these results are doubtful; see the notes after them.", "values": {"formation_energy_eV_per_atom": -3.48, "energy_above_hull_meV_per_atom": 10, "band_gap_eV": 0.24, "gap_is_direct": true, "least_direct_gap_eV": 0.24, "density_g_per_cm3": 9.09, "volume_Å3_per_atom": 13.7, "magnetic_order_without_the_4f_moments_of_Tm": "ferromagnetic", "kind_of_order_is_decided_in_this_method": false, "net_moment_without_the_4f_moments_of_Tm_μB_per_formula_unit": 14.0, "dimensions_of_bonding": 3, "is_polar": false, "nearest_neighbours_Å": {"Ta–O": 2.0, "Tm–O": 2.19, "Eu–O": 2.47}, "neighbours": {"Eu": "12 O (5 at 2.47 to 2.57 and 7 at 2.96 to 3.36 Å) [distorted EuO₁₂ cuboctahedron]", "Tm": "6 O (4 at 2.19 and 2 at 2.21 Å) [TmO₆ octahedron, angles 86 to 94°]", "Ta": "6 O at 2.00 Å [TaO₆ octahedron]", "O1": "1 Ta at 2.00 Å, 1 Tm at 2.21 Å and 3 Eu (1 at 2.47 and 2 at 2.96 Å)", "O2": "1 Ta at 2.00 Å, 1 Tm at 2.19 Å and 4 Eu (2 at 2.55 to 2.57 and 2 at 3.20 to 3.29 Å)"}, "shortest_distances_of_other_pairs_Å": {"Eu–Ta": 3.46, "Eu–Tm": 3.49, "Eu–Eu": 3.98}, "lowest_mixture_of_other_formulas": [{"formula": "Eu3TaO6", "space_group": "R-3", "share_of_atoms": 0.5, "formation_energy_eV_per_atom": -3.33, "structure_is_by_analogy": true}, {"formula": "Tm2O3", "space_group": "Ia-3", "share_of_atoms": 0.25, "formation_energy_eV_per_atom": -4.015, "structure_is_from": "the Materials Project"}, {"formula": "Eu5Ta4O15", "space_group": "P-3c1", "share_of_atoms": 0.24, "formation_energy_eV_per_atom": -3.304, "structure_is_by_analogy": true}, {"formula": "Ta", "space_group": "P-42_1m", "share_of_atoms": 0.01, "formation_energy_eV_per_atom": -0.01, "lies_below_the_elements_reference": true, "structure_is_from": "the Materials Project"}], "energy_above_that_mixture_meV_per_atom": -18}, "structure": {"cell": {"a": 9.942, "b": 5.784, "c": 5.821, "beta": 125.06}, "sites": [["Eu", "4i", 0.2482, 0, 0.7328], ["Tm", "2a", 0, 0, 0], ["Ta", "2d", 0, 0.5, 0.5], ["O", "4i", 0.2642, 0, 0.1721], ["O", "8j", 0.0518, 0.2592, 0.3159]], "relaxed_in": "r²SCAN", "before_relaxation": {"source": "a calculated one from the Alexandria database", "space_group": "C2/m", "cell": {"a": 10.014, "b": 5.842, "c": 5.856, "beta": 124.95}, "sites": [["Eu", "4i", 0.2482, 0, 0.7307], ["Tm", "2a", 0, 0, 0], ["Ta", "2d", 0, 0.5, 0.5], ["O", "4i", 0.2644, 0, 0.1692], ["O", "8j", 0.0537, 0.259, 0.3175]]}}, "notes_on_the_results": {"notes": ["Through its 12 O, Eu shares faces with 6 Eu, 4 Tm and 4 Ta, and corners with 12 Eu. Through its 6 O, Tm shares faces with 8 Eu, and corners with 6 Ta. Through its 6 O, Ta shares faces with 8 Eu, and corners with 6 Tm.", "The formation energy is relative to distorted bcc Eu (antiferromagnetic in r²SCAN), hcp Tm (taken without spin, though weak 5d moments would lower that metal by about 25 meV per atom in r²SCAN with 4f frozen), bcc Ta and O₂ molecules.", "The crystal lies 10 meV per atom above another structure of this formula, one built by analogy with a form of Sr₂TmTaO₆, in space group P2_1/c. That structure has a formation energy of −3.489 eV per atom and 13.6 Å³ per atom, and is listed with 20 atoms in its primitive cell. On its own mesh of k-points, that structure's gap is 0.6 eV in r²SCAN (a full calculation may find another magnetic order, and a gap that differs by about 1 eV).", "Holding 4f in the core leaves false steps in formation energy from one lanthanide to the next. In our tests against measurement, and relative to La₂O₃, the sesquioxides in plain r²SCAN are bound too weakly by 0.4 eV for each Pr, 0.25 for Nd and 0.1 for Sm, and too strongly by up to 0.1 for Tb to Er and 0.2 for Tm. Gd's and Lu's, with 4f in the valence, are 0.15 and 0.2 too weak on that scale. The steps are smaller in alloys. The energy above the hull mostly cancels these steps. r²SCAN can make the volume of a compound of divalent Eu 5% too small. A frozen 4f shell overstates the lanthanides' contraction. In our r²SCAN tests against measured cells, insulators' volumes were typically 2% too large with Pr or Nd and 1 to 2% too small with Dy to Tm, against 0.5% too large with Y, La or Lu. Tm's empty 4f level may really lie below the conduction band, and narrow the gap.", "Going by its formulas, the lowest mixture of competing phases holds more trivalent Eu than the crystal does. r²SCAN binds that ion too weakly, and so puts the crystal too low against that mixture.", "The magnetic order is undecided, since the lowest states are too close to rank with confidence.", "The gap depends on the order: in r²SCAN and on the same k-points, another state, with opposed spins and no net moment, has a gap that is 0.12 eV wider.", "The band gap is direct, at Γ. Both edges of the gap belong to the majority spin. r²SCAN puts europium's filled 4f states too high, so the real gap may be much wider than r²SCAN's.", "In VASP's r²SCAN it has no gap with spin–orbit coupling, as the valence and conduction bands, of both spins together, overlap by at least 0.18 eV. That doesn't show what the gap in our DFT code's r²SCAN would be with the coupling."]}, "run_times": {"relaxation_and_ground_state": ["The learned potential PET-OMat, first guess at the structure, which DFT may not use (10 atoms): 11 s on 4 vCPUs (AMD EPYC).", "Our DFT code, r²SCAN single point, 8 runs (spin-polarised): from 16 s to 41 s (both of those: 20 atoms, 48 k-points, light settings) on 4 vCPUs (Intel Xeon), summing to 3.2 min.", "Our DFT code, r²SCAN single point, 13 runs (spin-polarised): from 5 s (20 atoms, 60 k-points, light settings) to 44 s (20 atoms, 192 k-points) on 16 vCPUs, summing to 4.0 min.", "Our DFT code, r²SCAN relaxation (10 atoms, 5×5×5 k-mesh, spin-polarised, 6 steps): 15 s on 16 vCPUs (Intel Xeon).", "Our DFT code, r²SCAN single point with band energies, 2 runs (10 atoms, 384 k-points, spin-polarised): 14 s (bands at 258 k-points) and 23 s (bands at 20 k-points) on 16 vCPUs."]}}